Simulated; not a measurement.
{"formula": "PrPt4B", "space_group": "P6/mmm", "property": "optical response and colour of a metal", "method": {"name": "r²SCAN", "program": "our DFT code", "known_error": "In our tests on 21 metals, its reflectance near 633 nm missed the measured one by 4 percentage points in the median, but by 19 to 28 in copper, TiN and AuAl₂, and in an earlier test by 38 in VN."}, "notes": ["The spectrum is that of independent particles, without local fields or spin–orbit coupling. The free electrons' damping isn't calculated, but taken as 0.1 eV. The transitions between bands are smeared by 0.1 eV, and their lifetimes, which would smooth peaks and dips, are left out.", "A reflectance is a flat surface's at normal incidence, and the colour is that of its mirror reflection in daylight. They and ε are means over polarisations. The film is free-standing and has that mean ε, and the sunlight is AM1.5G. The sphere is far smaller than the wavelength, and a value for a range is a mean over photon energy.", "The 4f electrons of Pr are held in the core, so every transition from or to them is missing.", "The lowest plasmon is taken as the first energy at which ε₁ rises through zero with an ε₂ under 2, or under 5 if that zero is sharp. The strongest peak of energy loss can lie far higher. Over 8 eV ε₁ often grazes zero, so the plasmon can be many eV wide, and another zero could have counted. Its energy hasn't been tested against measurement.", "The remaining notes are on the crystal's structure and ground state.", "Pr is calculated as trivalent, with its 4f electrons held in the core, so their moment and levels are left out. Its PAW file is pslibrary's, regenerated with an added f projector that was set by agreement with VASP.", "The ground state's values with spin–orbit coupling are our DFT code's without it, plus the changes that VASP finds in r²SCAN, since our DFT code can't add it with our PAW files that hold 4f electrons in the core."], "values": {"unscreened_plasma_energy_of_free_electrons_eV": 4.0, "least_unscreened_plasma_energy_over_polarisations_eV": 2.89, "polarisation_of_plasmon_and_onset": "along c", "lowest_plasmon_eV": 12.24, "interband_onset_eV": null, "reflectance_percent": {"450 nm": 55, "550 nm": 60, "633 nm": 61, "650 nm": 62}, "permittivity_at_633_nm": {"ε1": -4.0, "ε2": 25}, "interband_ε2": {"0.5 eV": 73, "0.75 eV": 39, "1 eV": 32, "1.25 eV": 38, "1.5 eV": 28, "2 eV": 23, "3 eV": 14, "5 eV": 6.8}, "plasmonic_quality_−ε1/ε2_at_633_nm": 0.16, "colour_CIELAB": {"L*": 82, "a*": -1, "b*": 4, "C*": 4}, "sunlight_absorbed_by_an_opaque_piece_percent": 39, "daylight_through_a_10_nm_film_percent": 20, "width_of_hyperbolic_range_eV": 0.0, "absorption_of_a_small_sphere_in_water_um2_per_um3": {"400 to 700 nm": 14, "700 to 1350 nm": 3.9}, "mean_interband_ε2_from_800_to_2500_nm": 39}, "structure": {"cell": {"a": 5.48, "c": 7.656}, "sites": [["Pr", "1a", 0, 0, 0], ["Pr", "1b", 0, 0, 0.5], ["Pt", "2c", "1/3", "2/3", 0], ["Pt", "6i", 0.5, 0, 0.3002], ["B", "2d", "1/3", "2/3", 0.5]], "relaxed_in": "r²SCAN", "starting_structure": "a calculated one from the Materials Project"}, "ground_state": {"method": "r²SCAN", "program": "our DFT code", "energy_above_hull_meV_per_atom": 3, "magnetic_order_without_4f_moments": "none"}, "notes_on_the_results": {"notes": ["The free electrons' plasma energy is 4.00 eV (2.9 across c and 5.6 along c). The plasmon is given for light polarised along c, where the crystal conducts best. That polarisation's ε₁ first rises through zero at 4.49 eV, but with an ε₂ of 5.9 that is too damped to count as a plasmon. The lowest zero that is sharp, or has little loss, is the plasmon at 12.24 eV.", "For light polarised along c, the ε₂ of the transitions between bands is already over 1 at 0.3 eV, the lowest energy that is looked at, so no onset is given. A clear window, in which it stays under 1 just above the plasmon, is looked for only where the plasmon lies under 5 eV.", "At 633 nm, by axis, ε is 1.2 + 26i across c and −15 + 23i along c. Depending on the polarisation, it reflects 57% across c and 70% along c, a contrast of 13 points.", "Between 0.5 and 5 eV, a small sphere of it in water absorbs with its most prominent peak at 4.14 eV, where its cross-section for each volume is 61 μm² per μm³ and ε is −1.2 + 6.1i for the polarisation that absorbs most. The sphere's plasmon needs ε₁ near −3.5 and a small ε₂.", "From 0.66 eV to 2.25 eV, ε₁ is negative for one polarisation and positive for another, and that is the widest of several such stretches. But to count as hyperbolic it has to be larger in size than ε₂ in both, and no such range is 0.05 eV wide. Within that stretch it comes nearest at 1.08 eV, where ε is 16 + 32i across c and −19 + 38i along c."]}, "run_times": {"this_property": ["Our DFT code, r²SCAN single point with independent-particle optics (12 atoms, 384 k-points, 110 empty bands): 31 min on 4 vCPUs (AMD EPYC)."]}}